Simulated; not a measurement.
{"formula": "In3AlSb4", "space_group": "I-42m", "property": "surface energy and band edges", "of": {"face": "(1 0 1)", "termination": "half a plane of In, with Sb at 0.80 Å beneath it as cut"}, "method": {"name": "r²SCAN+rVV10 on a slab, with HSE06 for the band edges that are marked so", "program": "dft", "known_error": "In our tests on ten faces, ionisation energies were on average 0.4 eV off in HSE06 and 0.8 in r²SCAN, and up to 1.1 and 1.7 too low (MgO), and seven faces' affinities 0.3 and 0.4 eV off on average, and up to 0.9 and 1.2; the surface energy is untested."}, "notes": ["The cut leaves half of one plane on each side, and a face that ends in a whole plane can have very different values.", "The cut breaks 8.7 In–Sb (2.81 to 2.83 Å) bonds per nm², for the two new faces together.", "The slab is bare and stoichiometric. A learned potential (PET-OMat) chose its cut and starting positions, from which r²SCAN+rVV10 relaxed it, with its middle held. A reconstruction may have been missed.", "The remaining notes are on the crystal's structure and ground state.", "Without spin–orbit coupling, a narrow gap in r²SCAN+rVV10 of a compound of Sb, Te, Hg or Tl can be too wide as well as too narrow.", "With spin–orbit coupling a gap in r²SCAN+rVV10 is usually too narrow, so it needn't be nearer the real one than the gap without."], "caution": "Some of these results are doubtful; see the notes after them.", "structure": {"cell": {"a": 6.425, "c": 12.845}, "sites": [["In", "2a", 0, 0, 0], ["In", "4d", 0, 0.5, 0.25], ["Al", "2b", 0, 0, 0.5], ["Sb", "8i", 0.2395, 0.2395, 0.3792]], "relaxed_in": "r²SCAN+rVV10", "starting_structure": "a guess, made by putting other elements into another crystal's structure, and relaxing or resizing it with learned potentials", "slab": {"atoms": 64, "thickness_A": 23.0, "surface_cell": {"a": 6.42, "b": 14.36, "gamma": 90.0}}}, "values": {"surface_energy_J_per_m2": 0.78, "ionisation_energy_eV": 4.67, "electron_affinity_eV": 4.08, "ionisation_energy_hse06_eV": 4.76, "electron_affinity_hse06_eV": 3.92, "gap_at_face_eV": 0.59, "tensile_surface_stress_averaged_over_directions_N_per_m": 1.7, "outer_atoms_move_out_from_slab_middle_A": {"In": -0.86}}, "ground_state": {"method": "r²SCAN+rVV10", "program": "dft", "energy_above_hull_meV_per_atom": 1, "magnetic_order": "none"}, "notes_on_the_results": {"notes": ["Relaxing forms new In–In bonds of 3.06 Å.", "It moves In atoms by up to 1.6 Å, so the values are of a face that has rearranged, and may no longer end as it was cut.", "The values leave out spin–orbit coupling, which takes the crystal's gap from 0.59 to 0.37 eV, and can move both band edges.", "Another cut of this face gives 0.83 J/m², as the mean of its two sides.", "Another cut of this face gives 0.72 J/m², as the mean of its two sides."]}, "run_times": {"this_property": ["The learned potential PET-OMat, first guess at the structure, which DFT may not use (8 atoms): 9 s on 4 vCPUs (AMD EPYC).", "The learned potential PET-OMat, screening and relaxations of candidate slabs, 4 runs (at most 128 atoms): from 50 s (1 face) to 6.5 min (13 faces) on 16 vCPUs (AMD EPYC), summing to 9.5 min.", "r²SCAN+rVV10 single point, 20 runs: from 16 s (24 atoms, 9 k-points, cell with vacuum) to 5.1 min (64 atoms, 36 k-points, cell with vacuum) on 16 vCPUs (AMD EPYC), summing to 24 min.", "r²SCAN+rVV10 single point, 6 runs: from 15 s (16 atoms, 9 k-points, cell with vacuum) to 42 s (16 atoms, 60 k-points) on 4 vCPUs (AMD EPYC), summing to 2.5 min.", "r²SCAN+rVV10 relaxation in a fixed cell, 11 runs (cell with vacuum): from 17 s (16 atoms, 16 k-points, 4 steps) to 2.8 min (64 atoms, 8 k-points, 7 steps) on 16 vCPUs (AMD EPYC), summing to 15 min.", "r²SCAN+rVV10 single point with band energies, 4 runs (cell with vacuum): from 29 s (24 atoms, 25 k-points, bands at 16 k-points) to 3.6 min (64 atoms, 10 k-points, bands at 17 k-points) on 16 vCPUs (AMD EPYC), summing to 8.1 min.", "r²SCAN+rVV10 single point with band energies (8 atoms, 75 k-points, bands at 1 k-point): 9 s on 4 vCPUs (AMD EPYC).", "HSE06 single point with band energies (8 atoms, 75 k-points, bands at 1 k-point): 34 s on 16 vCPUs (AMD EPYC).", "HSE06 single point, 3 runs (cell with vacuum): from 3.0 min (16 atoms, 9 k-points) to 17 min (24 atoms, 12 k-points) on 16 vCPUs (AMD EPYC), summing to 30 min.", "HSE06 single point, 2 runs (48 atoms, 6 k-points, cell with vacuum): 43 min to 2.6 h each on 32 vCPUs (AMD EPYC).", "Together these used 128 vCPU-hours.", "These runs were for 5 cuts of its faces together."]}}